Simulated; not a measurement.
{"formula": "SiP2Se6", "space_group": "R3", "property": "piezoelectric response", "method": {"name": "r²SCAN+rVV10, from the Berry phases and stresses of strained cells, the Born charges and the vibrations at Γ, at 0 K, with the response to a field in r²SCAN", "program": "dft", "known_error": "In our tests of r²SCAN on three crystals like wurtzite, d₃₃ was 2 to 20% from the measured one, and a soft crystal's coefficients, or those whose electrons' and atoms' parts largely cancel, can be much further off."}, "notes": ["The coefficients are the independent ones of one domain, in Voigt's notation, with x along a and y in the plane of a and b. e is for a held strain, and d for a free crystal. Both change sign in the inverted crystal.", "The remaining notes are on the crystal's structure and ground state.", "The gap in r²SCAN+rVV10 is typically 20 to 30% too narrow, by our tests."], "caution": "Some of these results are doubtful; see the notes after them.", "structure": {"cell": {"a": 6.192, "c": 19.781}, "sites": [["Si", "3a", 0, 0, 0], ["P", "3a", 0, 0, 0.2768], ["P", "3a", 0, 0, 0.3874], ["Se", "9b", 0.0062, 0.3055, 0.0821], ["Se", "9b", 0.0055, 0.703, 0.9169]], "relaxed_in": "r²SCAN+rVV10", "starting_structure": "a calculated one from the Alexandria database"}, "values": {"largest_longitudinal_e_C_per_m2": 0.15, "largest_longitudinal_d_pC_per_N": 3.6, "largest_shear_d_pC_per_N": 7.3, "size_of_hydrostatic_d_pC_per_N": 0.2, "largest_longitudinal_g_mV_m_per_N": 33.0, "largest_thickness_coupling_k2_percent": 0.2, "largest_shear_thickness_coupling_k2_percent": 0.6, "largest_clamped_film_e31f_C_per_m2": 0.2, "largest_harvesting_figure_GPa": 0.32, "e_C_per_m2": {"e11": 0.02, "e14": -0.04, "e15": 0.03, "e22": -0.15, "e31": -0.02, "e33": 0.02}, "d_pC_per_N": {"d11": 0.1, "d14": -4.6, "d15": 5.5, "d22": -2.2, "d31": -0.1, "d33": 0.5}, "elastic_constants_GPa": {"C11": 87.8, "C12": 24.1, "C13": 1.2, "C33": 33.4, "C44": 6.8, "C14": -0.8, "C15": 1.9}}, "ground_state": {"method": "r²SCAN+rVV10", "program": "dft", "energy_above_hull_meV_per_atom": 12, "magnetic_order": "none"}, "notes_on_the_results": {"notes": ["The longitudinal e is largest in size along (x, y, z) = (0.88, 0.45, 0.11), at +0.15 C/m². Of that, −0.17 comes from the electrons with the atoms held, and +0.32 from the atoms' shifts.", "A plate's most nearly longitudinal thickness vibration has a coupling k² of up to 0.2%, with the plate's normal along (x, y, z) = (0.84, 0.44, 0.31). Along it, the static permittivity with the cell held is 13.5, and the stiffness against stretching is 74 GPa. A shear thickness vibration's k² is up to 0.6%, with the normal along (x, y, z) = (0.52, 0.80, 0.30). Its motion is along (x, y, z) = (0.84, −0.54, −0.02), with an e of 0.15 C/m² in size and a stiffness at zero field of 30.7 GPa. The static permittivity along that normal is 13.5.", "In a film that its substrate holds in the plane, the transverse coefficient e₃₁,f, which is the charge on its faces for a stretch in the plane, is up to 0.20 C/m² in size, with the film's normal along (x, y, z) = (0.88, 0.47, 0.09). With that normal, e₃₁,f is −0.20 C/m² for a stretch along (x, y, z) = (−0.48, 0.86, 0.19), against −0.01 for one across that. Of the −0.20, +0.15 comes from the electrons with the atoms held, and −0.35 from the atoms' shifts, to which the vibration at 260 cm⁻¹ (80% Si and 15% Se, by kinetic energy) gives −0.21. The harvesting figure e₃₁,f²/ε is up to 0.32 GPa, with the normal along (x, y, z) = (0.87, 0.45, 0.20), where the film's relative permittivity is 14.0.", "In size, the largest longitudinal d is 3.6 pC/N, along (x, y, z) = (0.00, −0.90, 0.43). The largest voltage coefficient g of a plate with electrodes on its faces, which is d over the free crystal's permittivity, both along its normal, is 33.0 mV m/N, along (x, y, z) = (0.00, −0.80, 0.59). The largest shear coefficient of any cut is 7.3 pC/N in size, with the field along (x, y, z) = (−0.99, 0.00, 0.14), and the shear in a plane that contains the field. The hydrostatic coefficient, which is the polarisation that an equal pressure on all sides gives, is 0.2 pC/N in size. For a field along the polar axis, in whichever sense gives the larger result, the least of the three principal strain coefficients is −0.2 pC/N. That is no further from zero than its error of 0.8 pC/N, so its sign isn't settled."]}, "run_times": {"this_property": ["r²SCAN+rVV10 finite-difference Γ-point phonons with their ground state (9 atoms, 100 k-points): 2.5 min on 16 vCPUs (Intel Xeon).", "r²SCAN DFPT permittivity and Born charges with their ground state (9 atoms, 100 k-points, further k-points of its own for the field's response): 88 s on 16 vCPUs (Intel Xeon).", "r²SCAN+rVV10 single point with Berry-phase polarisation (9 atoms, 6×6×6 k-mesh): 37 s on 4 vCPUs (Intel Xeon).", "r²SCAN+rVV10 single point with Berry-phase polarisation, 4 runs (9 atoms, 6×6×6 k-mesh): 22 to 33 s each on 16 vCPUs (Intel Xeon), summing to 1.8 min.", "Together these used 95 vCPU-minutes."]}}